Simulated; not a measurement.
{"formula": "MnRh3Al2", "space_group": "P4/mmm", "property": "orbital make-up of the electronic states", "method": {"name": "r²SCAN, with Löwdin's projections of the states", "program": "our DFT code", "known_error": "In our tests on 61 crystals, our DFT code and VASP agreed within 0.05 eV on a centre and 1 point on a share nine times in ten, but another choice of orbitals often changes a share by 10 to 60% of itself, and typically moves a centre by 0.1 eV, or by 0.3 for an early metal's d and 0.7 for a metal's p."}, "notes": ["Our DFT code projects the states on free atoms' orbitals, made orthogonal by Löwdin's method, and our own script averages over energy, so counts and shares are approximate.", "A shell's centre is the mean energy of the middle 80% of its filled states, over all its element's atoms, and its marks are the means around their 10% and 90% points. Its count includes its share of the bonds, so a formally empty shell has one too.", "Energies are from the Fermi level, and states are counted down to −12 eV, or −17 for Al 3p. A shell may have gaps between its marks, so its centre is a mean and needn't be a level. Weight in a distant band can pull a mark far out, and the centre too.", "Densities of states are of both spins, and are converged to about 5%, except beside narrow peaks and in dips. Those at the Fermi level are averaged over about 0.1 eV, so beside a steep edge they take in its tail.", "The rest of the states lies in shells that aren't named, such as most elements' outer s, or in no orbital, as between the atoms. Most metals' empty p shells aren't projected on, so their neighbours' counts and shares take in part of that weight.", "The remaining notes are on the crystal's structure and ground state.", "r²SCAN can give a metal moments that are too large, or that the real one lacks, and can choose the wrong order."], "values": {"filled_shells": {"Mn 3d": {"electrons_per_atom": 5.5, "centre_eV": -2.66, "lower_mark_eV": -4.6, "upper_mark_eV": -0.8}, "Rh 4d": {"electrons_per_atom": 8.5, "centre_eV": -2.89, "lower_mark_eV": -5.1, "upper_mark_eV": -1.1}, "Al 3p": {"electrons_per_atom": 2.1, "centre_eV": -4.21, "lower_mark_eV": -7.4, "upper_mark_eV": -1.2}}, "states_at_the_fermi_level_per_eV_per_atom": 0.24, "mean_states_per_eV_per_atom_in_ranges_from_the_fermi_level": {"−1.5 to 0 eV": 0.7, "−0.3 to 0 eV": 0.28, "0 to 0.3 eV": 0.19, "0 to 1.5 eV": 0.32}, "shares_at_the_fermi_level_percent": {"Rh 4d": 63, "Al 3p": 13, "Mn 3d": 11, "the rest": 12}, "states_at_the_fermi_level_per_eV_per_atom_of_its_element": {"Mn 3d": 0.16, "Rh 4d": 0.31, "Al 3p": 0.098}}, "structure": {"cell": {"a": 2.998, "c": 9.016}, "sites": [["Mn", "1a", 0, 0, 0], ["Rh", "1d", 0.5, 0.5, 0.5], ["Rh", "2h", 0.5, 0.5, 0.1758], ["Al", "2g", 0, 0, 0.3322]], "relaxed_in": "r²SCAN", "starting_structure": "a calculated one from the Alexandria database"}, "ground_state": {"method": "r²SCAN", "program": "our DFT code", "energy_above_hull_meV_per_atom": 15, "magnetic_order": "antiferromagnetic"}, "notes_on_the_results": {"notes": ["Within 1.5 eV of the Fermi level the density of states, per eV and atom and averaged over about 0.1 eV, is highest (1.27) at the lower end of that range. Within 1.5 eV of the Fermi level it is lowest (0.16) at +0.30 eV.", "The remaining notes are on the crystal's structure and ground state.", "The crystal lies 15 meV per atom above another structure of this formula, one built by analogy with a form of MnNi₃Al₂, in space group P-3m1."]}, "run_times": {"this_property": ["Our DFT code, r²SCAN single point with density of states (12 atoms, 432 k-points, 1,936-point k-mesh for the density of states, spin-polarised): 42 s on 16 vCPUs (AMD EPYC)."]}}